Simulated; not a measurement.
{"material": "Ba₀.₅Sr₀.₅ZrO₃/BaSn₀.₂₅Ti₀.₇₅O₃ on PbZr₀.₅Sn₀.₅O₃(001)", "family": "junctions of perovskite oxides", "design": {"substrate": "PbZr0.5Sn0.5O3", "face": "001", "first": "Ba0.5Sr0.5ZrO3", "second": "BaSn0.25Ti0.75O3"}, "junction": "Ba₀.₅Sr₀.₅ZrO₃/BaSn₀.₂₅Ti₀.₇₅O₃ on PbZr₀.₅Sn₀.₅O₃(001)", "structure": "perovskite", "substrate": "PbZr₀.₅Sn₀.₅O₃", "face": "(001)", "method": {"program": "dft", "version": "0.2.0 for most permittivities and relaxations of superlattices", "settings": "PAW at 520 eV. Each layer is relaxed in r²SCAN as a strained bulk crystal. Its band edges are those of a dielectric-dependent hybrid, which is PBE0 with its share of exact exchange set once to the inverse of the layer's electronic permittivity in r²SCAN. r²SCAN adds the shifts from a finer k-mesh and from spin–orbit coupling. The potentials at the atoms of an r²SCAN superlattice line up the two layers, whose middles are held while the interfaces relax, and the barriers are the mean of its two interfaces'."}, "check_against_measurements": {"summary": "The barrier for holes was compared with five measured junctions (Schafranek et al., 2011; Treske et al., 2015; Baniecki et al., 2017; Kim et al., 2019; Hoffmann et al., 2026), which are too few for a verdict. Two of the five are photoemission values that their authors think 0.3 and 0.4 eV too small, and two more junctions were left out since laboratories disagree. Its mean error was 0.58 eV in a value, more than the measured values' mean size of 0.34 eV, and 0.43 eV in a change between two junctions, which beats predicting no change (0.73 eV) only through one of the five. Two barriers calculated as 1.1 eV were measured as 0.16 and 0.30 eV, and one calculated as −0.54 eV as 0.15 eV. HSE06, which hadn't been chosen beforehand, did better on the same five, with 0.37 eV in a value and 0.16 eV in a change. The barrier for electrons did worse than predicting no change, with a mean error of 1.2 eV on six junctions, whose values were derived from valence offsets and gaps, or from tunnelling fits that their authors call underestimates (Kim et al., 2017 and 2019; Cho et al., 2021). Alloys and the gaps are unchecked.", "properties": {"barrier for holes": {"bar": "missed, with too few cases, an error in a change of 0.43 eV, against a bar of 0.35 and 0.73 for predicting no change, and an error in a value of 0.58 eV, against a bar of 0.17", "least_change_taken_as_resolved": "0.75 eV"}}, "failed": {"barrier for electrons": "an error in a change of 0.83 eV, against a bar of 0.13 and 0.27 for predicting no change"}}, "warnings": "An alloy is one small ordered cell, the interfaces are undoped, and the atoms don't vibrate. Whether a layer could be grown, or would relax its strain, separate or take another structure, is untested. Each bulk layer keeps a centre of inversion, so a ferroelectric is calculated unpolarised. The superlattice's free planes can polarise. In five junctions with a titanate, barring their moves in the plane changed the r²SCAN line-up by up to 0.05 eV. Relaxed in the DFT code's r²SCAN, eleven alloys' lattice constants lay from 0.1% below to 0.8% above the interpolated ones, so an alloy's strains can be out by that much. Two B cations in equal amounts are in rock-salt order, whose gap may be far from a random alloy's. The layers share an AO plane at one interface and a BO₂ plane at the other, and the barriers are the mean of the two. Those planes leave no charge even where the cations' valences differ, so any electron gas is left out.", "definitions": "The barrier for electrons is the second layer's conduction edge less the first's, and that for holes is the first's valence edge less the second's. Of the four methods, the last is the result, and the only one that the check against measurements speaks of. The substrate only sets the lattice in the plane. Strain is positive under tension, against a lattice that in an alloy is interpolated linearly between calculated ones.", "barriers_from_the_first_layer_into_the_second_eV": {"r²SCAN": {"electrons": -1.56, "holes": -0.316}, "HSE06": {"electrons": -1.476, "holes": -0.286}, "dielectric-dependent hybrid": {"electrons": -1.622, "holes": -0.554}, "that hybrid with spin–orbit coupling": {"electrons": -1.599, "holes": -0.557}}, "calculated_alignment": "straddling (type I)", "layers": [{"material": "Ba₀.₅Sr₀.₅ZrO₃", "is_an_ordered_model_of_an_alloy": true, "strains_along_the_cell_vectors_in_the_plane_percent": [-1.33, -1.33], "principal_strains_in_the_plane_percent": [-1.33, -1.33], "strain_along_the_growth_percent": 1.54, "mean_bonds_A": {"Zr–O": 2.094}, "mean_B_O_B_angles_degrees": {"in the plane": 159.5, "across the plane": 176.6}, "electronic_permittivity_r2scan": 4.38, "share_of_exact_exchange": 0.228, "orbitals_of_the_edges_r2scan": {"valence": {"O 2p": 0.994}, "conduction": {"O 2p": 0.022, "Zr 4d": 0.977}}, "gap_eV": {"r²SCAN": 4.024, "HSE06": 4.997, "dielectric-dependent hybrid": 5.553, "that hybrid with spin–orbit coupling": 5.53}, "structure_before_relaxing_A": {"symbols": ["O", "O", "O", "O", "O", "O", "O", "O", "O", "O", "O", "O", "Zr", "Zr", "Zr", "Zr", "Ba", "Sr", "Ba", "Sr"], "cell": [[5.802, 0.0, 0.0], [0.0, 5.802, 0.0], [0.0, 0.0, 8.381891]], "positions": [[1.30545, 1.59555, -0.209562], [4.20645, 1.30545, 0.209562], [1.59555, 4.49655, -0.209562], [4.49655, 4.20645, 0.209562], [0.29008, 0.0, 2.095473], [2.61092, 2.901, 2.095473], [1.59555, 1.30545, 4.400507], [4.49655, 1.59555, 3.981384], [1.30545, 4.20645, 4.400507], [4.20645, 4.49655, 3.981384], [-0.29008, 0.0, 6.286418], [3.19108, 2.901, 6.286418], [0.0, 0.0, 0.0], [2.901, 2.901, 0.0], [0.0, 0.0, 4.190946], [2.901, 2.901, 4.190946], [2.901, 0.0, 2.095473], [0.0, 2.901, 2.095473], [2.901, 0.0, 6.286418], [0.0, 2.901, 6.286418]]}, "structure_after_relaxing_A": {"symbols": ["O", "O", "O", "O", "O", "O", "O", "O", "O", "O", "O", "O", "Zr", "Zr", "Zr", "Zr", "Ba", "Sr", "Ba", "Sr"], "cell": [[5.802, 0.0, 0.0], [0.0, 5.802, 0.0], [0.0, -0.010372, 8.443001]], "positions": [[1.170824, 1.720008, 8.398452], [4.110644, 1.209777, 0.034025], [1.691356, 4.581851, 8.408976], [4.631176, 4.07162, 0.044549], [0.047845, -0.002593, 2.11075], [2.822597, 2.898407, 2.11075], [1.691356, 1.204591, 4.255525], [4.631176, 1.725194, 4.176951], [1.170824, 4.066434, 4.26605], [4.110644, 4.587037, 4.187476], [5.754155, -0.007779, 6.332251], [2.979403, 2.893221, 6.332251], [0.0, -0.0, 0.0], [2.901, 2.901, 0.0], [0.0, -0.005186, 4.221501], [2.901, 2.895814, 4.221501], [2.901202, -0.002593, 2.11075], [0.024504, 2.898407, 2.11075], [2.900798, -0.007779, 6.332251], [-0.024504, 2.893221, 6.332251]]}}, {"material": "BaSn₀.₂₅Ti₀.₇₅O₃", "is_an_ordered_model_of_an_alloy": true, "strains_along_the_cell_vectors_in_the_plane_percent": [1.84, 1.84], "principal_strains_in_the_plane_percent": [1.84, 1.84], "strain_along_the_growth_percent": -1.22, "mean_bonds_A": {"Sn–O": 2.085, "Ti–O": 2.013}, "mean_B_O_B_angles_degrees": {"in the plane": 180.0, "across the plane": 180.0}, "electronic_permittivity_r2scan": 5.43, "share_of_exact_exchange": 0.184, "orbitals_of_the_edges_r2scan": {"valence": {"O 2p": 0.997}, "conduction": {"Ti 3d": 1.0}}, "gap_eV": {"r²SCAN": 2.148, "HSE06": 3.236, "dielectric-dependent hybrid": 3.377, "that hybrid with spin–orbit coupling": 3.373}, "structure_before_relaxing_A": {"symbols": ["O", "O", "O", "O", "O", "O", "O", "O", "O", "O", "O", "O", "Sn", "Ti", "Ti", "Ti", "Ba", "Ba", "Ba", "Ba"], "cell": [[5.802, 0.0, 0.0], [0.0, 5.802, 0.0], [0.0, 0.0, 7.969195]], "positions": [[1.30545, 1.59555, -0.199224], [4.20645, 1.30545, 0.199224], [1.59555, 4.49655, -0.199224], [4.49655, 4.20645, 0.199224], [0.290108, 0.0, 1.992299], [2.610892, 2.901, 1.992299], [1.30545, 1.59555, 4.183822], [4.20645, 1.30545, 3.785373], [1.59555, 4.49655, 4.183822], [4.49655, 4.20645, 3.785373], [-0.290108, 0.0, 5.976896], [3.191108, 2.901, 5.976896], [0.0, 0.0, 0.0], [2.901, 2.901, 0.0], [0.0, 0.0, 3.984598], [2.901, 2.901, 3.984598], [2.901, 0.0, 1.992299], [0.0, 2.901, 1.992299], [2.901, 0.0, 5.976896], [0.0, 2.901, 5.976896]]}, "structure_after_relaxing_A": {"symbols": ["O", "O", "O", "O", "O", "O", "O", "O", "O", "O", "O", "O", "Sn", "Ti", "Ti", "Ti", "Ba", "Ba", "Ba", "Ba"], "cell": [[5.802, 0.0, 0.0], [0.0, 5.802, 0.0], [8e-06, 2.2e-05, 7.959029]], "positions": [[1.486835, 1.486813, 7.959008], [4.315215, 1.48684, 2e-05], [1.486792, 4.315182, 7.959009], [4.315172, 4.315209, 2.1e-05], [3.5e-05, 1.7e-05, 2.050286], [2.900981, 2.901014, 2.006778], [1.452024, 1.452058, 3.979531], [4.35001, 1.451984, 3.979498], [1.451998, 4.350039, 3.97953], [4.349984, 4.349965, 3.979497], [5.801973, 5e-06, 5.908742], [2.901027, 2.901008, 5.952251], [-0.0, -0.0, 0.0], [2.901, 2.901, 0.0], [4e-06, 1.1e-05, 3.979514], [2.901004, 2.901011, 3.979514], [2.901002, 6e-06, 2.020956], [7e-06, 2.901007, 2.020961], [2.901006, 1.6e-05, 5.938073], [1e-06, 2.901015, 5.938068]]}}], "superlattice": {"thicknesses_A": {"Ba₀.₅Sr₀.₅ZrO₃": 23.2, "BaSn₀.₂₅Ti₀.₇₅O₃": 25.9}, "atoms_held": [1, 3, 6, 8, 11, 14, 17, 20, 23, 26, 29, 31, 34, 36, 39, 42, 45, 48, 51, 53, 56, 59, 63, 66, 70, 73, 76, 79, 82, 85, 89, 92, 95, 98, 102, 105, 108, 111, 115, 118], "structure_before_relaxing_A": {"symbols": ["O", "O", "O", "O", "O", "O", "O", "O", "O", "O", "O", "O", "O", "O", "O", "O", "O", "O", "O", "O", "O", "O", "O", "O", "O", "O", "O", "O", "O", "O", "O", "O", "O", "Zr", "Zr", "Zr", "Zr", "Zr", "Zr", "Zr", "Zr", "Zr", "Zr", "Zr", "Ba", "Ba", "Ba", "Sr", "Sr", "Sr", "Ba", "Ba", "Sr", "Sr", "Sr", "O", "O", "O", "O", "O", "O", "O", "O", "O", "O", "O", "O", "O", "O", "O", "O", "O", "O", "O", "O", "O", "O", "O", "O", "O", "O", "O", "O", "O", "O", "O", "O", "O", "O", "O", "O", "O", "O", "O", "Sn", "Sn", "Sn", "Ti", "Ti", "Ti", "Ti", "Ti", "Ti", "Ti", "Ti", "Ti", "Ti", "Ba", "Ba", "Ba", "Ba", "Ba", "Ba", "Ba", "Ba", "Ba", "Ba", "Ba", "Ba", "Ba"], "cell": [[5.802, 0.0, 0.0], [0.0, 5.802, 0.0], [2.6e-05, -0.028452, 49.085097]], "positions": [[1.17085, 1.701928, 49.040548], [1.170824, 1.720008, 8.398452], [1.170824, 1.709636, 16.841453], [4.110644, 1.199405, 8.477026], [4.110644, 1.189033, 16.920027], [1.691382, 4.563772, 49.051072], [1.691356, 4.581851, 8.408976], [1.691356, 4.571479, 16.851977], [4.631176, 4.061248, 8.48755], [4.631176, 4.050876, 16.930551], [0.047845, 5.799407, 2.11075], [0.047845, 5.789035, 10.553751], [0.047845, 5.778663, 18.996752], [2.822597, 2.898407, 2.11075], [2.822597, 2.888035, 10.553751], [2.822597, 2.877663, 18.996752], [1.691356, 1.204591, 4.255525], [1.691356, 1.194219, 12.698526], [1.691356, 1.183847, 21.141527], [4.631176, 1.725194, 4.176951], [4.631176, 1.714822, 12.619952], [4.631176, 1.70445, 21.062953], [1.170824, 4.066434, 4.26605], [1.170824, 4.056062, 12.709051], [1.170824, 4.04569, 21.152052], [4.110644, 4.587037, 4.187476], [4.110644, 4.576665, 12.630477], [4.110644, 4.566293, 21.073478], [5.754155, 5.794221, 6.332251], [5.754155, 5.783849, 14.775252], [2.979403, 2.893221, 6.332251], [2.979403, 2.882849, 14.775252], [2.979403, 2.872477, 23.218253], [0.0, -0.0, -0.0], [5.802, 5.791628, 8.443001], [5.802, 5.781256, 16.886002], [2.901, 2.890628, 8.443001], [2.901, 2.880256, 16.886002], [5.802, 5.796814, 4.221501], [5.802, 5.786442, 12.664502], [5.802, 5.77607, 21.107503], [2.901, 2.895814, 4.221501], [2.901, 2.885442, 12.664502], [2.901, 2.87507, 21.107503], [2.901202, 5.799407, 2.11075], [2.901202, 5.789035, 10.553751], [2.901202, 5.778663, 18.996752], [0.024504, 2.898407, 2.11075], [0.024504, 2.888035, 10.553751], [0.024504, 2.877663, 18.996752], [2.900798, 5.794221, 6.332251], [2.900798, 5.783849, 14.775252], [5.777496, 2.893221, 6.332251], [5.777496, 2.882849, 14.775252], [5.777496, 2.872477, 23.218253], [1.486829, 1.458273, 25.207989], [1.486837, 1.458295, 33.167018], [1.486845, 1.458317, 41.126047], [4.315217, 1.458322, 25.20803], [4.315225, 1.458344, 33.167059], [4.315233, 1.458366, 41.126088], [4.315215, 1.48684, 2e-05], [1.486786, 4.286642, 25.20799], [1.486794, 4.286664, 33.167019], [1.486802, 4.286686, 41.126048], [4.315174, 4.286691, 25.208031], [4.315182, 4.286713, 33.16706], [4.31519, 4.286735, 41.126089], [4.315172, 4.315209, 2.1e-05], [3.7e-05, 5.773499, 27.258296], [4.5e-05, 5.773521, 35.217325], [5.3e-05, 5.773543, 43.176354], [2.900983, 2.872496, 27.214788], [2.900991, 2.872518, 35.173817], [2.900999, 2.87254, 43.132846], [1.452026, 1.42354, 29.187541], [1.452034, 1.423562, 37.14657], [1.452042, 1.423584, 45.105599], [4.350012, 1.423466, 29.187508], [4.35002, 1.423488, 37.146537], [4.350028, 1.42351, 45.105566], [1.452, 4.321521, 29.18754], [1.452008, 4.321543, 37.146569], [1.452016, 4.321565, 45.105598], [4.349986, 4.321447, 29.187507], [4.349994, 4.321469, 37.146536], [4.350002, 4.321491, 45.105565], [5.801967, 5.773465, 23.157723], [5.801975, 5.773487, 31.116752], [5.801983, 5.773509, 39.075781], [5.801991, 5.773531, 47.03481], [2.901029, 2.87249, 31.160261], [2.901037, 2.872512, 39.11929], [2.901045, 2.872534, 47.078319], [5.802002, 5.773482, 25.20801], [5.80201, 5.773504, 33.167039], [5.802018, 5.773526, 41.126068], [2.901002, 2.872482, 25.20801], [2.90101, 2.872504, 33.167039], [2.901018, 2.872526, 41.126068], [2.901, 2.901, 0.0], [5.802006, 5.773493, 29.187524], [5.802014, 5.773515, 37.146553], [5.802022, 5.773537, 45.105582], [2.901006, 2.872493, 29.187524], [2.901014, 2.872515, 37.146553], [2.901022, 2.872537, 45.105582], [2.901004, 5.773488, 27.228966], [2.901012, 5.77351, 35.187995], [2.90102, 5.773532, 43.147024], [5.802009, 2.872489, 27.228971], [5.802017, 2.872511, 35.188], [2.5e-05, 2.872533, 43.147029], [2.901, 5.773476, 23.187054], [2.901008, 5.773498, 31.146083], [2.901016, 5.77352, 39.105112], [2.901024, 5.773542, 47.064141], [5.802003, 2.872497, 31.146078], [5.802011, 2.872519, 39.105107], [5.802019, 2.872541, 47.064136]]}, "structure_after_relaxing_A": {"symbols": ["O", "O", "O", "O", "O", "O", "O", "O", "O", "O", "O", "O", "O", "O", "O", "O", "O", "O", "O", "O", "O", "O", "O", "O", "O", "O", "O", "O", "O", "O", "O", "O", "O", "Zr", "Zr", "Zr", "Zr", "Zr", "Zr", "Zr", "Zr", "Zr", "Zr", "Zr", "Ba", "Ba", "Ba", "Sr", "Sr", "Sr", "Ba", "Ba", "Sr", "Sr", "Sr", "O", "O", "O", "O", "O", "O", "O", "O", "O", "O", "O", "O", "O", "O", "O", "O", "O", "O", "O", "O", "O", "O", "O", "O", "O", "O", "O", "O", "O", "O", "O", "O", "O", "O", "O", "O", "O", "O", "O", "Sn", "Sn", "Sn", "Ti", "Ti", "Ti", "Ti", "Ti", "Ti", "Ti", "Ti", "Ti", "Ti", "Ba", "Ba", "Ba", "Ba", "Ba", "Ba", "Ba", "Ba", "Ba", "Ba", "Ba", "Ba", "Ba"], "cell": [[5.802, 0.0, 0.0], [0.0, 5.802, 0.0], [2.6e-05, -0.028452, 49.085097]], "positions": [[1.465236, 1.49807, 49.171841], [1.170824, 1.720008, 8.398452], [1.171428, 1.708794, 16.844287], [4.110644, 1.199405, 8.477026], [4.107925, 1.185187, 16.909148], [1.49951, 4.289877, 49.170827], [1.691356, 4.581851, 8.408976], [1.690388, 4.570057, 16.858249], [4.631176, 4.061248, 8.48755], [4.633765, 4.048829, 16.924212], [0.013692, 5.815992, 2.132754], [0.047845, 5.789035, 10.553751], [0.030107, 5.793919, 18.992431], [2.881193, 2.895047, 2.057592], [2.822597, 2.888035, 10.553751], [2.851816, 2.873297, 18.998375], [1.695952, 1.208037, 4.231491], [1.691356, 1.194219, 12.698526], [1.692577, 1.185555, 21.113849], [4.638809, 1.732722, 4.193661], [4.631176, 1.714822, 12.619952], [4.628336, 1.704111, 21.084486], [1.175975, 4.067095, 4.222185], [1.170824, 4.056062, 12.709051], [1.174668, 4.048067, 21.115919], [4.107535, 4.593642, 4.19071], [4.110644, 4.576665, 12.630477], [4.114567, 4.561384, 21.078219], [5.76715, 5.780256, 6.332269], [5.754155, 5.783849, 14.775252], [2.957838, 2.897585, 6.317804], [2.979403, 2.882849, 14.775252], [2.90832, 2.874858, 23.238394], [0.006096, -0.02438, 0.072475], [5.802, 5.791628, 8.443001], [5.800377, 5.781139, 16.881996], [2.901, 2.890628, 8.443001], [2.902451, 2.878908, 16.889507], [5.803063, 5.797465, 4.230979], [5.802, 5.786442, 12.664502], [5.802932, 5.776841, 21.088394], [2.908719, 2.896666, 4.199976], [2.901, 2.885442, 12.664502], [2.900452, 2.873933, 21.111596], [2.905226, 5.793913, 2.065414], [2.901202, 5.789035, 10.553751], [2.90054, 5.775517, 18.997979], [0.017465, 2.88373, 2.072223], [0.024504, 2.888035, 10.553751], [0.015034, 2.870923, 19.003534], [2.901745, 5.798357, 6.324353], [2.900798, 5.783849, 14.775252], [5.790943, 2.902666, 6.322879], [5.777496, 2.882849, 14.775252], [5.815535, 2.867681, 23.242772], [1.455319, 1.48459, 25.175106], [1.486837, 1.458295, 33.167018], [1.489976, 1.456491, 41.132498], [4.311721, 1.460087, 25.183474], [4.315225, 1.458344, 33.167059], [4.314145, 1.457157, 41.132814], [4.292487, 1.486514, 0.095186], [1.486063, 4.293243, 25.175997], [1.486794, 4.286664, 33.167019], [1.483658, 4.287124, 41.136616], [4.343658, 4.255782, 25.182352], [4.315182, 4.286713, 33.16706], [4.319722, 4.287372, 41.13684], [4.341242, 4.277601, 0.100049], [-0.044582, 5.774858, 27.245022], [4.5e-05, 5.773521, 35.217325], [0.002916, 5.816053, 43.185327], [2.871754, 2.872714, 27.206167], [2.900991, 2.872518, 35.173817], [2.901802, 2.895631, 43.134601], [1.383141, 1.36958, 29.181435], [1.452034, 1.423562, 37.14657], [1.508954, 1.492658, 45.137383], [4.278417, 1.476026, 29.183137], [4.35002, 1.423488, 37.146537], [4.298589, 1.494717, 45.134538], [1.380748, 4.374508, 29.181095], [1.452008, 4.321543, 37.146569], [1.403042, 4.387697, 45.137368], [4.276108, 4.271913, 29.182957], [4.349994, 4.321469, 37.146536], [4.400435, 4.389509, 45.134287], [5.78615, 5.780862, 23.181102], [5.762454, 5.774002, 31.118773], [5.801983, 5.773509, 39.075781], [5.798986, 5.817834, 47.059275], [2.872441, 2.872732, 31.171386], [2.901037, 2.872512, 39.11929], [2.905705, 2.898066, 47.124653], [5.809116, 5.77422, 25.201514], [5.80201, 5.773504, 33.167039], [5.802772, 5.767516, 41.132227], [2.920484, 2.872084, 25.190526], [2.90101, 2.872504, 33.167039], [2.901869, 2.861691, 41.14644], [2.90575, 2.873738, 0.088149], [5.976646, 5.774024, 29.186155], [5.802014, 5.773515, 37.146553], [5.803959, 5.594514, 45.123981], [3.071711, 2.872767, 29.180406], [2.901014, 2.872515, 37.146553], [2.903497, 2.70051, 45.145978], [2.939279, 5.773444, 27.211726], [2.901012, 5.77351, 35.187995], [2.902214, 5.729465, 43.138737], [5.850052, 2.873578, 27.203021], [5.802017, 2.872511, 35.188], [0.001668, 2.832424, 43.138439], [2.900896, 5.770829, 23.237734], [2.937583, 5.773625, 31.168072], [2.901016, 5.77352, 39.105112], [2.905593, 5.719089, 47.104785], [5.841666, 2.872624, 31.165525], [5.802011, 2.872519, 39.105107], [5.805237, 2.825428, 47.114592]]}}, "run_times": ["r²SCAN relaxation of a strained layer in the DFT code, 4 runs (20 atoms): 31 to 92 s each on 16 vCPUs (AMD EPYC).", "r²SCAN bands and permittivity of a strained layer in the DFT code, 2 runs (20 atoms): 75 to 109 s each on 16 vCPUs (AMD EPYC).", "r²SCAN, HSE06, dielectric-dependent hybrid and spin–orbit levels of a strained layer in the DFT code, 2 runs (20 atoms): 92 to 464 s each on 16 vCPUs (AMD EPYC, Intel Xeon).", "r²SCAN relaxation of the superlattice (120 atoms): 496 s on 16 vCPUs (Intel Xeon)."]}